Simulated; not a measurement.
{"formula": "GdCu2In", "space_group": "Fm-3m", "property": "orbital make-up of the electronic states", "method": {"name": "r²SCAN, with Löwdin's projections of the states", "program": "our DFT code", "known_error": "In our tests on 61 crystals, our DFT code and VASP agreed within 0.05 eV on a centre and 1 point on a share nine times in ten, but another choice of orbitals often changes a share by 10 to 60% of itself, and typically moves a centre by 0.1 eV, or by 0.3 for an early metal's d and 0.7 for a metal's p."}, "notes": ["Our DFT code projects the states on free atoms' orbitals, made orthogonal by Löwdin's method, and our own script averages over energy, so counts and shares are approximate.", "A shell's centre is the mean energy of the middle 80% of its filled states, over all its element's atoms, and its marks are the means around their 10% and 90% points. Its count includes its share of the bonds, so a formally empty shell has one too.", "r²SCAN puts Gd's filled 4f states about 3 eV too high, and its empty ones too low.", "Energies are from the Fermi level, and states are counted down to −12 eV, or −17 for Gd 5d, In 5s and In 5p. A shell may have gaps between its marks, so its centre is a mean and needn't be a level. Weight in a distant band can pull a mark far out, and the centre too.", "Densities of states are of both spins, and are converged to about 5%, except beside narrow peaks and in dips. Those at the Fermi level are averaged over about 0.1 eV, so beside a steep edge they take in its tail.", "The rest of the states lies in shells that aren't named, such as most elements' outer s, or in no orbital, as between the atoms. Most metals' empty p shells aren't projected on, so their neighbours' counts and shares take in part of that weight.", "The d shell of Gd is wide enough to take in part of the neighbours' states, so its weight in the filled states and at the Fermi level can be too high.", "These states are calculated without spin–orbit coupling, which would split Gd 4f and In 5p.", "The remaining notes are on the crystal's structure and ground state.", "r²SCAN can choose the wrong magnetic order in a metal."], "structure": {"cell": {"a": 6.635}, "sites": [["Gd", "4a", 0, 0, 0], ["Cu", "8c", 0.25, 0.25, 0.25], ["In", "4b", 0.5, 0.5, 0.5]], "relaxed_in": "r²SCAN", "starting_structure": "a measured one from the Crystallography Open Database"}, "values": {"filled_shells": {"Gd 5d": {"electrons_per_atom": 2.6, "centre_eV": -2.29, "lower_mark_eV": -5.5, "upper_mark_eV": -0.3}, "Gd 4f": {"electrons_per_atom": 7.0, "centre_eV": -5.0, "lower_mark_eV": -5.0, "upper_mark_eV": -5.0}, "Cu 3d": {"electrons_per_atom": 9.7, "centre_eV": -2.94, "lower_mark_eV": -3.6, "upper_mark_eV": -2.3}, "In 5s": {"electrons_per_atom": 1.2, "centre_eV": -5.96, "lower_mark_eV": -7.5, "upper_mark_eV": -2.0}, "In 5p": {"electrons_per_atom": 2.6, "centre_eV": -2.44, "lower_mark_eV": -4.8, "upper_mark_eV": -0.4}}, "states_at_the_fermi_level_per_eV_per_atom": 0.35, "mean_states_per_eV_per_atom_in_ranges_from_the_fermi_level": {"−1.5 to 0 eV": 0.52, "−0.3 to 0 eV": 0.43, "0 to 0.3 eV": 0.25, "0 to 1.5 eV": 0.29}, "shares_at_the_fermi_level_percent": {"Gd 5d": 48, "In 5p": 26, "Cu 3d": 13, "Gd 4f": 2, "In 5s": 1, "the rest": 11}, "states_at_the_fermi_level_per_eV_per_atom_of_its_element": {"Gd 5d": 0.66, "Gd 4f": 0.021, "Cu 3d": 0.088, "In 5s": 0.013, "In 5p": 0.36}}, "ground_state": {"method": "r²SCAN", "program": "our DFT code", "energy_above_hull_meV_per_atom": 41, "magnetic_order": "antiferromagnetic"}, "notes_on_the_results": {"notes": ["Within 1.5 eV of the Fermi level the density of states, per eV and atom and averaged over about 0.1 eV, is highest (0.74) at −0.50 eV. Within 1.5 eV of the Fermi level it is lowest (0.19) at +0.60 eV."]}, "run_times": {"this_property": ["Our DFT code, r²SCAN single point with density of states (16 atoms, 6×6×6 k-mesh, 11×11×11 k-mesh for the density of states, spin-polarised): 71 s on 16 vCPUs (AMD EPYC)."]}}